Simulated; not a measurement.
{"formula": "KBiHg2F8", "space_group": "Pmmm", "property": "electric field gradients and quadrupole couplings", "method": {"name": "r²SCAN", "program": "dft", "known_error": "These runs use's own PAW data, which differ from the ground state's."}, "notes": ["Spin–orbit coupling is left out, which can move the gradients at and beside Bi and Hg. In our tests it moved some heavy elements' by next to nothing, and Bi's in Bi₂Se₃ by over half.", "We haven't compared a gradient at Hg with measurement, so the known error doesn't cover it."], "caution": "Some of these results are doubtful; see the notes after them.", "structure": {"cell": {"a": 4.045, "b": 5.711, "c": 7.934}, "sites": [["K", "1a", 0, 0, 0], ["Bi", "1c", 0, 0, 0.5], ["Hg", "2t", 0.5, 0.5, 0.2373], ["F", "2o", 0.5, 0.271, 0], ["F", "2p", 0.5, 0.2366, 0.5], ["F", "4u", 0, 0.2612, 0.2769]], "relaxed_in": "r²SCAN", "starting_structure": "a calculated one from the Alexandria database"}, "values": {"sites": {"K": {"Vzz_1e21_V_per_m2": 1.59, "asymmetry": 0.43, "isotope": "39K", "quadrupole_coupling_size_MHz": 2.31, "highest_NQR_line_MHz": 1.19}, "Bi": {"Vzz_1e21_V_per_m2": 16.3, "asymmetry": 0.33, "Vzz_axis": "along a", "isotope": "209Bi", "quadrupole_coupling_size_MHz": 166, "highest_NQR_line_MHz": 27.4}, "Hg": {"Vzz_1e21_V_per_m2": 4.76, "asymmetry": 0.97, "isotope": "201Hg", "quadrupole_coupling_size_MHz": 44.6, "highest_NQR_line_MHz": 25.5}, "F1": {"Vzz_1e21_V_per_m2": 8.1, "asymmetry": 0.73}, "F2": {"Vzz_1e21_V_per_m2": -1.21, "asymmetry": 0.99}, "F3": {"Vzz_1e21_V_per_m2": -5.86, "asymmetry": 0.4}}}, "ground_state": {"method": "r²SCAN", "program": "dft", "energy_above_hull_meV_per_atom": 36, "magnetic_order": "none"}, "notes_on_the_results": {"notes": ["The gradients are for atoms at rest. Vzz is the tensor's principal value of largest size. A coupling is the size of eQVzz/h, for the isotope's tabulated quadrupole moment Q (Stone, IAEA, INDC(NDS)-0833, 2021, and for Bi arXiv:2503.19488). A site's number counts its element's sites in the structure's order.", "By Löwdin's projections in the DFT code, Bi's p orbital along the axis of Vzz holds 0.41 electrons, and the two across it 0.42 each on average. These counts move charge from anions to cations, so they compare only between sites with like neighbours, and to about 0.03 electron. In our tests an imbalance of under 0.2 electron followed the gradient poorly.", "Where the asymmetry is near 1, Vzz's sign and axis say little.", "The remaining notes are on the crystal's structure and ground state.", "Spin–orbit coupling narrows the gap in r²SCAN little, if at all. In our tests on such compounds of Pb, Bi or Po, that gap was typically 20 to 30% narrower than HSE06's, which may itself be too wide."]}, "run_times": {"this_property": ["r²SCAN single point with electric field gradients (12 atoms, 210 k-points): 32 s on 4 vCPUs (Intel Xeon).", "r²SCAN single point (12 atoms, 210 k-points): 23 s on 4 vCPUs (Intel Xeon).", "Together these used 3.7 vCPU-minutes."]}}